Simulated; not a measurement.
{"formula": "Ge2Ta2O7", "space_group": "Cmc2_1", "property": "Pockels effect", "method": {"name": "r²SCAN perturbation theory for χ⁽²⁾, the Raman tensors, the Born charges and the vibrations at Γ, in a clamped cell at 0 K and at low optical frequency", "program": "The DFT code, with our own scripts for combining those by Veithen, Gonze and Ghosez's formula", "known_error": "In our tests of χ⁽²⁾, from which the electrons' part follows, on 17 crystals with gaps over 1.5 eV in r²SCAN, a main entry was typically 15% from the one measured with infrared light and at worst 3 times it, in NaNO₂, and small entries were far rougher."}, "notes": ["The electrons' response keeps r²SCAN's own gap, which is about 2.3 eV on its k-mesh, though a mesh can miss the band edges. The electrons' part of r doesn't rest on the vibrations, and is given for its own best directions.", "The values leave out spin–orbit coupling.", "The remaining notes are on the crystal's structure and ground state.", "The gap in r²SCAN is typically 20 to 30% too narrow, by our tests."], "caution": "Some of these results are doubtful; see the notes after them.", "structure": {"cell": {"a": 3.907, "b": 26.117, "c": 5.691}, "sites": [["Ge", "4a", 0, 0.0672, 0], ["Ge", "4a", 0, 0.2116, 0.3516], ["Ta", "4a", 0, 0.3374, 0.4053], ["Ta", "4a", 0, 0.4449, 0.9353], ["O", "4a", 0, 0.0577, 0.3508], ["O", "4a", 0, 0.1495, 0.9347], ["O", "4a", 0, 0.2768, 0.2201], ["O", "4a", 0, 0.2981, 0.6849], ["O", "4a", 0, 0.3863, 0.1219], ["O", "4a", 0, 0.4059, 0.603], ["O", "4a", 0, 0.494, 0.1676]], "relaxed_in": "r²SCAN", "starting_structure": "a calculated one from the Alexandria database"}, "values": {"largest_r_pm_per_V": null, "largest_n3r_pm_per_V": null, "largest_n3r_over_the_permittivity_along_the_field_pm_per_V": null, "largest_electrons_part_pm_per_V": 0.8, "refractive_indices_for_light_polarised": {"along a": 2.324, "along b": 2.319, "along c": 2.265}}, "ground_state": {"method": "r²SCAN", "program": "dft", "energy_above_hull_meV_per_atom": 160, "magnetic_order": "none"}, "notes_on_the_results": {"notes": ["No r is given. A vibration at Γ is imaginary, at 181i cm⁻¹, so in r²SCAN the crystal would distort, unless zero-point motion or heat holds it. The ions' response is given only at a minimum. That vibration's kinetic energy is 58% Ge and 41% O. Moving the atoms along the vibration at 181i cm⁻¹ would lower the space group to P2_1."]}, "run_times": {"this_property": ["r²SCAN DFPT Raman tensors and χ⁽²⁾ with their ground state (22 atoms, 48 k-points, further k-points of its own for the field's response): 81 s on 16 vCPUs (AMD EPYC).", "r²SCAN DFPT Γ-point phonons, permittivity and Born charges with their ground state (22 atoms, 80 k-points, further k-points of its own for the field's response): 8.9 min on 4 vCPUs (Intel Xeon 6975P-C).", "Together these used 57 vCPU-minutes."]}}